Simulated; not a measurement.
{"formula": "CdCoF6", "space_group": "R-3", "property": "magnetic ground state among collinear orders", "method": {"name": "r²SCAN+U (U = 2.3 eV on Co)", "program": "dft", "known_error": "On oxides and halides with a U in our tests, it told rightly whether a magnet has a net moment or is an antiferromagnet in 158 of 184, missed measured ordered moments by 0.3 μB on average, and gave an order to 10 of 11 that really have none. Its competing phases and elements may have used any of our builds. Put on one zero, their energies agreed within 0.13 meV per atom in nine of ten, but about one magnetic run in fifty ended in another state."}, "notes": ["The moments are spins alone, and a site's is that within a sphere whose radius is about 0.4 of its atom's shortest bond.", "In our tests on five chlorides and bromides, the gap in r²SCAN with a U was up to 1.5 eV too narrow. We have tested no fluoride, whose gap may be several eV too narrow."], "caution": "Some of these results are doubtful; see the notes after them.", "values": {"magnetic_order": "antiferromagnetic", "kind_of_order_is_decided_in_this_method": false, "net_moment_μB_per_formula_unit": 0.0, "site_moments_μB": {"Co": [0.91, -0.91]}, "list_of_orders": [{"order": "the ground state's order (spins opposed in none of the Co–Co pairs at 5.02 Å and all at 5.42 Å)", "energy_meV_per_magnetic_atom": -0.4}, {"order": "spins opposed in 2/3 of the Co–Co pairs at 5.02 Å and 2/3 at 5.42 Å", "energy_meV_per_magnetic_atom": -0.4}, {"order": "spins opposed in 2/3 of the Co–Co pairs at 5.02 Å and 1/3 at 5.42 Å", "energy_meV_per_magnetic_atom": -0.4}, {"order": "parallel spins", "energy_meV_per_magnetic_atom": 0}]}, "structure": {"cell": {"a": 5.021, "c": 13.726}, "sites": [["Cd", "3a", 0, 0, 0], ["Co", "3b", 0, 0, 0.5], ["F", "18f", 0.0145, 0.2982, 0.4253]], "relaxed_in": "r²SCAN+U (U = 2.3 eV on Co)", "starting_structure": "a calculated one, made by putting other elements into a structure from the Materials Project or the Crystallography Open Database and relaxing it with the learned potential PET-OMat"}, "ground_state": {"method": "r²SCAN+U", "program": "dft", "energy_above_hull_meV_per_atom": 0}, "notes_on_the_results": {"notes": ["By their coarse meshes of k-points, the list's energies can be several meV off.", "The lowest orders that were compared lie within 1 meV per magnetic atom of each other, so in this method the crystal would order only below about 10 K, if at all, unless other pairs of spins couple more strongly.", "The magnetic order is undecided, since the lowest states are too close to rank with confidence. One of them has a net moment of 1.0 μB per formula unit, and the values are for another. Spins are parallel out to 5.02 Å, and opposed in all of the Co–Co pairs at 5.42 Å and in all at 7.39 Å. The spins form alternating (001) layers, 4.6 Å apart.", "This is the lowest state found from nine collinear starts. The list's distances and energies, per Co, are from rougher runs with fewer k-points, on the structure relaxed from parallel spins. With the full k-points, and relaxed only where that promised a gain, this state lies 0.4 meV per Co below parallel spins. Relaxing this order promised next to no gain, so its structure is the one to which the parallel start relaxed. The gap depends on the order: in r²SCAN+U and on the same k-points, another state, with a net moment of 1.0 μB per formula unit, has a gap that is 0.08 eV narrower. The list leaves out the state without moments, which lies at +787.", "The electrons with a U may settle in several states, and this is the lowest that a search found in this cell. With parallel spins, the high-spin state, with moments of up to 3.4 μB, lies 47 meV per atom higher."]}}